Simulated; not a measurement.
{"formula": "Ba2NiMoO6", "space_group": "Fm-3m", "property": "orbital make-up of the electronic states", "method": {"name": "r²SCAN+U (U = 2.4 eV on Ni and 2.7 eV on Mo), with Löwdin's projections of the states", "program": "our DFT code", "known_error": "In our tests on eleven compounds of Cr to Ni, VASP's U, which acts on other orbitals than our DFT code's, gave the d states 1 to 9 points more of the valence edge, in one made the lowest empty state another band's, and moved the d states' centre up by up to 0.4 eV and the anion's p down by up to 0.6 in the five where those were compared, while another choice of orbitals often changes a share by 10 to 60% of itself."}, "notes": ["Our DFT code projects the states on free atoms' orbitals, made orthogonal by Löwdin's method, and our own script averages over energy, so counts and shares are approximate.", "A shell's centre is the mean energy of the middle 80% of its filled states, over all its element's atoms, and its marks are the means around their 10% and 90% points. Its count includes its share of the bonds, so a formally empty shell has one too.", "What a shell has below the lowest energy that is counted, as in the 2s bands of N, O and F, is left out, so its count can be short.", "Energies are from the valence-band top, and states are counted down to −12 eV, or −17 for Ba 5p. A shell may have gaps between its marks, so its centre is a mean and needn't be a level. Weight in a distant band can pull a mark far out, and the centre too.", "The U lowers the filled states of the shell that it acts on and raises the empty ones, so these figures depend on its size.", "The shares of the highest filled and the lowest empty state are means over any states that are degenerate with them. Those within 0.3 eV can differ, since a flatter band nearby can outweigh that state.", "The rest of the states lies in shells that aren't named, such as most elements' outer s, or in no orbital, as between the atoms. Most metals' empty p shells aren't projected on, so their neighbours' counts and shares take in part of that weight.", "The empty d shell of Ba is projected on for the shares, and not for the counts.", "The d shell of Ba is wide enough to take in part of the neighbours' states, so its weight in the filled states can be too high.", "These states are calculated without spin–orbit coupling, which would split Ba 5p.", "The remaining notes are on the crystal's structure and ground state.", "In our tests on oxides of divalent Mn or Ni, the gap in r²SCAN with a U was mostly too narrow, by up to 1.8 eV.", "r²SCAN+U can choose the wrong magnetic order, or give one to a crystal that really has none."], "structure": {"cell": {"a": 8.068}, "sites": [["Ba", "8c", 0.25, 0.25, 0.25], ["Ni", "4a", 0, 0, 0], ["Mo", "4b", 0.5, 0.5, 0.5], ["O", "24e", 0.2613, 0, 0]], "relaxed_in": "r²SCAN+U (U = 2.4 eV on Ni and 2.7 eV on Mo)", "starting_structure": "a measured one from the Crystallography Open Database"}, "values": {"filled_shells": {"Ba 5p": {"electrons_per_atom": 5.9, "centre_eV": -10.13, "lower_mark_eV": -10.5, "upper_mark_eV": -8.5}, "Ni 3d": {"electrons_per_atom": 8.2, "centre_eV": -2.56, "lower_mark_eV": -4.8, "upper_mark_eV": -0.5}, "Mo 4d": {"electrons_per_atom": 3.4, "centre_eV": -3.91, "lower_mark_eV": -5.6, "upper_mark_eV": -2.6}, "O 2p": {"electrons_per_atom": 5.1, "centre_eV": -1.94, "lower_mark_eV": -4.6, "upper_mark_eV": -0.3}}, "shares_within_0.3_eV_of_the_valence_band_top_percent": {"O 2p": 83, "Ni 3d": 13, "Ba 5d": 2, "the rest": 2}, "shares_within_0.3_eV_of_the_conduction_band_bottom_percent": {"Mo 4d": 61, "O 2p": 26, "Ba 5d": 8, "Ni 3d": 1, "the rest": 4}, "shares_of_the_highest_filled_state_percent": {"O 2p": 88, "Ni 3d": 9, "Ba 5d": 1, "Mo 4d": 1, "the rest": 3}, "shares_of_the_lowest_empty_state_percent": {"Mo 4d": 64, "O 2p": 19, "Ba 5d": 11, "Ni 3d": 2, "the rest": 4}}, "ground_state": {"method": "r²SCAN+U", "program": "our DFT code", "energy_above_hull_meV_per_atom": 0, "magnetic_order": "antiferromagnetic"}, "notes_on_the_results": {"notes": ["The highest energy at which Ba 5p holds most of the states is −9.79 eV, and the next band begins 4.05 eV above that."]}, "run_times": {"this_property": ["Our DFT code, r²SCAN+U single point with density of states, 2 runs (20 atoms, 5×5×5 k-mesh, 12×12×12 k-mesh for the density of states, spin-polarised): 1.9 min each on 16 vCPUs (AMD EPYC).", "Of these, the runs added for the analysis of the shells used 30 vCPU-minutes.", "Of these, the runs added for the analysis of the band edges used 31 vCPU-minutes."]}}